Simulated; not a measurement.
{"formula": "NaNiHP2O7", "space_group": "P-1", "property": "electric field gradients and quadrupole couplings", "method": {"name": "r²SCAN+U (U = 2.4 eV on Ni)", "program": "our DFT code", "known_error": "In our tests on 74 crystals, none a known magnet or with a U, 83 quadrupole couplings lay typically 10% from the measured ones, but small ones can be far off, and in four salts with nearly degenerate d orbitals Fe's Mössbauer splittings were mostly 1.6 to 3 times too large."}, "notes": ["The gradients are for atoms at rest. Vzz is the tensor's principal value of largest size. A coupling is the size of eQVzz/h, for the isotope's tabulated quadrupole moment Q (Stone, IAEA, INDC(NDS)-0833, 2021). A site's number counts its element's sites in the structure's order.", "The gradient at Ni is less sure than the known error says. In our repeats of gradients over 0.3 × 10²¹ V/m² that passed our other checks, our DFT code's and VASP's sizes differed by over a quarter at 17 of 48 sites of Ni and 12 of 44 of Ir, against 4% of all others.", "The gradients are those of the magnetic state, whose order, uneven filling of the orbitals or slight distortion can give a site a gradient or an asymmetry that the structure's symmetry forbids. Where it makes a site's atoms differ, the largest is given. An NQR line leaves out the hyperfine field of that order, which would split it.", "Our tests had no ²H. Where water or a CH₃, NH₃ or NH₄ group turns, a measured coupling is an average, and can be far smaller.", "The remaining notes are on the crystal's structure and ground state.", "In our tests on oxides of divalent Mn or Ni, the gap in r²SCAN with a U was mostly too narrow, by up to 1.8 eV.", "r²SCAN+U can choose the wrong magnetic order, or give one to a crystal that really has none."], "caution": "Some of these results are doubtful; see the notes after them.", "structure": {"cell": {"a": 6.455, "b": 6.508, "c": 6.585, "alpha": 67.04, "beta": 84.05, "gamma": 87.74}, "sites": [["Na", "2i", 0.1609, 0.3144, 0.2393], ["Ni", "2i", 0.3569, 0.7134, 0.3902], ["H", "2i", 0.2165, 0.5734, 0.8002], ["P", "2i", 0.1396, 0.2602, 0.7196], ["P", "2i", 0.3809, 0.8364, 0.8661], ["O", "2i", 0.04, 0.7631, 0.3993], ["O", "2i", 0.0912, 0.3815, 0.8745], ["O", "2i", 0.2067, 0.0132, 0.8749], ["O", "2i", 0.301, 0.7232, 0.7168], ["O", "2i", 0.33, 0.3634, 0.5523], ["O", "2i", 0.3835, 0.6664, 0.0988], ["O", "2i", 0.4185, 0.0454, 0.2478]], "relaxed_in": "r²SCAN+U (U = 2.4 eV on Ni)", "starting_structure": "a calculated one from the Alexandria database"}, "values": {"sites": {"Na": {"Vzz_1e21_V_per_m2": 1.05, "asymmetry": 0.18, "Vzz_axis": "at 84° to its shortest bond (to O)", "isotope": "23Na", "quadrupole_coupling_size_MHz": 2.64, "highest_NQR_line_MHz": 1.33}, "Ni": {"Vzz_1e21_V_per_m2": 1.66, "asymmetry": 0.25, "isotope": "61Ni", "quadrupole_coupling_size_MHz": 6.5, "highest_NQR_line_MHz": 3.28}, "H": {"Vzz_1e21_V_per_m2": 1.41, "asymmetry": 0.25, "isotope": "2H", "quadrupole_coupling_size_MHz": 0.097, "highest_NQR_line_MHz": 0.079}, "P1": {"Vzz_1e21_V_per_m2": 5.7, "asymmetry": 0.45}, "P2": {"Vzz_1e21_V_per_m2": -5.6, "asymmetry": 0.83}, "O1": {"Vzz_1e21_V_per_m2": 9.14, "asymmetry": 0.22, "isotope": "17O", "quadrupole_coupling_size_MHz": 5.66, "highest_NQR_line_MHz": 1.68}, "O2": {"Vzz_1e21_V_per_m2": 8.46, "asymmetry": 0.34, "isotope": "17O", "quadrupole_coupling_size_MHz": 5.24, "highest_NQR_line_MHz": 1.54}, "O3": {"Vzz_1e21_V_per_m2": 13.8, "asymmetry": 0.33, "isotope": "17O", "quadrupole_coupling_size_MHz": 8.53, "highest_NQR_line_MHz": 2.51}, "O4": {"Vzz_1e21_V_per_m2": -10.5, "asymmetry": 0.98, "isotope": "17O", "quadrupole_coupling_size_MHz": 6.48, "highest_NQR_line_MHz": 1.72}, "O5": {"Vzz_1e21_V_per_m2": 8.47, "asymmetry": 0.62, "isotope": "17O", "quadrupole_coupling_size_MHz": 5.25, "highest_NQR_line_MHz": 1.48}, "O6": {"Vzz_1e21_V_per_m2": 9.04, "asymmetry": 0.33, "isotope": "17O", "quadrupole_coupling_size_MHz": 5.59, "highest_NQR_line_MHz": 1.64}, "O7": {"Vzz_1e21_V_per_m2": 8.92, "asymmetry": 0.44, "isotope": "17O", "quadrupole_coupling_size_MHz": 5.52, "highest_NQR_line_MHz": 1.6}}}, "ground_state": {"method": "r²SCAN+U", "program": "our DFT code", "energy_above_hull_meV_per_atom": 0, "magnetic_order": "antiferromagnetic"}, "notes_on_the_results": {"notes": ["Where the asymmetry is near 1, Vzz's sign and axis say little."]}, "run_times": {"this_property": ["Our DFT code, r²SCAN+U single point with electric field gradients (48 atoms, 90 k-points, spin-polarised): 53 s on 16 vCPUs (AMD EPYC)."]}}